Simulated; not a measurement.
{"formula": "RbSH", "space_group": "P2_1/m", "property": "Seebeck coefficient against doping and temperature", "of": {"carriers": "electrons"}, "method": {"name": "Boltzmann equation at a constant relaxation time, on r²SCAN's bands with spin–orbit coupling and without rVV10", "program": "The DFT code and BoltzTraP2 26.3.1", "known_error": "In our only tests with gaps over 1 eV in r²SCAN, on three oxides and TiCoSb, whose gaps reach 2.2 eV, it fell short of all 14 measured coefficients, typically by a third."}, "notes": ["BoltzTraP2 interpolated the bands from 172 k-points that symmetry leaves distinct, and misses further points near the edges by about 1 meV.", "Each mass is that of one parabolic band with as many electrons and the same conductivity or Seebeck coefficient.", "The values without an axis are for grains of all orientations side by side. In so low a symmetry the axes are the conductivity's principal ones, which are found anew at each doping and temperature.", "While one sign of carrier conducts, the coefficient depends on how the relaxation time changes with energy, and not on its length. The second set of values has scattering in proportion to the density of states, which in doped crystals missed measurements by more, nearly always falling short, and sometimes had the wrong sign.", "Doping only moves the Fermi level in the static crystal's bands, which is crude at 10²¹ per cm³. Phonon drag and polarons are left out, and whether the crystal can be so doped or so heated isn't calculated.", "The remaining notes are on the crystal's structure and ground state.", "A real form can lie above another if it is made at high pressure or temperature. DFT can also misrank two forms, as r²SCAN puts rutile above anatase, and hcp Co above bcc.", "The gap in r²SCAN+rVV10 is typically 20 to 30% too narrow, by our tests."], "caution": "Some of these results are doubtful; see the notes after them.", "structure": {"cell": {"a": 4.498, "b": 5.12, "c": 6.825, "beta": 102.24}, "sites": [["Rb", "2e", 0.2329, 0.25, 0.2619], ["H", "2e", 0.5278, 0.25, 0.8985], ["S", "2e", 0.2644, 0.25, 0.761]], "relaxed_in": "r²SCAN+rVV10", "starting_structure": "a calculated one from the Materials Project"}, "values": {"net_doping_per_cm3": [1e+18, 1e+19, 1e+20, 1e+21], "seebeck_coefficient_microvolt_per_K": {"300 K": [-379, -191, -58, null], "600 K": [-470, -276, -110, null], "900 K": [-532, -337, -164, null]}, "seebeck_coefficient_with_scattering_by_density_of_states_microvolt_per_K": {"300 K": [-328, -148, -33, null], "600 K": [-418, -225, -66, null], "900 K": [-468, -273, -95, null]}, "seebeck_coefficient_by_axis_microvolt_per_K": {"best conducting": {"300 K": [-378, -190, -58, null], "600 K": [-470, -276, -110, null], "900 K": [-531, -335, -161, null]}, "second": {"300 K": [-379, -190, -57, null], "600 K": [-469, -274, -109, null], "900 K": [-530, -334, -161, null]}, "third": {"300 K": [-380, -191, -58, null], "600 K": [-471, -277, -112, null], "900 K": [-538, -342, -171, null]}}, "conductivity_over_relaxation_time_1e18_per_ohm_m_s": {"300 K": [0.067, 0.67, 6.2, null], "600 K": [0.065, 0.64, 6.0, null], "900 K": [0.061, 0.6, 5.7, null]}, "conductivity_over_relaxation_time_by_axis_1e18_per_ohm_m_s": {"best conducting": {"300 K": [0.073, 0.72, 6.7, null], "600 K": [0.07, 0.69, 6.5, null], "900 K": [0.066, 0.65, 6.1, null]}, "second": {"300 K": [0.073, 0.72, 6.7, null], "600 K": [0.07, 0.69, 6.4, null], "900 K": [0.065, 0.65, 6.0, null]}, "third": {"300 K": [0.056, 0.56, 5.2, null], "600 K": [0.054, 0.54, 5.1, null], "900 K": [0.052, 0.51, 4.9, null]}}, "fermi_level_above_the_conduction_band_bottom_eV": {"300 K": [-0.05, 0.02, 0.18, null], "600 K": [-0.15, -0.02, 0.17, null], "900 K": [-0.28, -0.1, 0.13, null]}, "conductivity_mass_in_electron_masses": {"300 K": [0.42, 0.42, 0.46, null], "600 K": [0.44, 0.44, 0.47, null], "900 K": [0.46, 0.47, 0.5, null]}, "seebeck_mass_in_electron_masses": {"300 K": [0.41, 0.41, 0.42, null], "600 K": [0.42, 0.42, 0.44, null], "900 K": [0.45, 0.45, 0.5, null]}, "highest_power_factor_over_relaxation_time_1e10_W_per_m_K2_s": {"300 K": 5.5, "600 K": 21, "900 K": 42}, "doping_at_that_power_factor_per_cm3": {"300 K": 7e+20, "600 K": 8e+20, "900 K": 1e+21}, "seebeck_coefficient_at_that_power_factor_microvolt_per_K": {"300 K": -42, "600 K": -77, "900 K": -103}, "with_a_coefficient_of_at_least_100_microvolt_per_K": {"highest_power_factor_over_relaxation_time_1e10_W_per_m_K2_s": {"300 K": 2.6, "600 K": 7.4}, "doping_at_that_power_factor_per_cm3": {"300 K": 2e+19, "600 K": 7e+19}, "seebeck_coefficient_at_that_power_factor_microvolt_per_K": {"300 K": -131, "600 K": -130}}, "gap_of_these_bands_eV": 3.73}, "ground_state": {"method": "r²SCAN+rVV10", "program": "dft", "energy_above_hull_meV_per_atom": 13, "magnetic_order": "none"}, "notes_on_the_results": {"notes": ["The bands have a gap of 3.73 eV, against a gap of 3.75 eV without spin–orbit coupling.", "Within 0.3 eV of their bottom, the conduction bands have minima at Γ (one valley).", "A null Seebeck coefficient at one doping is where the Fermi level would lie over 0.5 eV beyond the gap, which wasn't calculated.", "The highest power factor is sought among the dopings of 10¹⁷ to 10²¹ per cm³ that give the coefficient the carriers' own sign, and leave the Fermi level within 0.5 eV of the gap. At 300, 600 and 900 K it is still rising at one of those limits. At 300 and 600 K its coefficient is under 100 μV/K in size, so the carriers' own conduction of heat would leave a poor thermoelectric.", "The remaining notes are on the crystal's structure and ground state.", "The crystal lies 13 meV per atom above another structure of this formula, one built by analogy with a form of CsHS, in space group I4/m."]}, "run_times": {"this_property": ["r²SCAN single point, 2 runs (6 atoms): 7 s (60 k-points) and 8 s (270 k-points) on 4 vCPUs (AMD EPYC).", "r²SCAN single point with band energies, 2 runs (6 atoms, 60 k-points): 6 s (bands at 5 k-points) and 12 s (bands at 134 k-points) on 4 vCPUs (AMD EPYC).", "r²SCAN+SOC single point with band energies, 3 runs (6 atoms, 60 k-points): from 7 s (bands at 46 k-points) to 10 s (bands at 84 k-points) on 16 vCPUs (AMD EPYC), summing to 25 s.", "BoltzTraP2, band interpolation and Boltzmann transport (6 atoms, 6 bands, 172 irreducible k-points): 5 s on 4 vCPUs (AMD EPYC).", "BoltzTraP2, band interpolation and search for valleys (6 atoms, 6 bands, 172 irreducible k-points): 3 s on 4 vCPUs (AMD EPYC).", "Together these used 9.4 vCPU-minutes."]}}